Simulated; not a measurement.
{"formula": "LaNi2Ge2", "space_group": "I4/mmm", "property": "orbital make-up of the electronic states", "method": {"name": "r²SCAN, with Löwdin's projections of the states", "program": "our DFT code", "known_error": "In our tests on 61 crystals, our DFT code and VASP agreed within 0.05 eV on a centre and 1 point on a share nine times in ten, but another choice of orbitals often changes a share by 10 to 60% of itself, and typically moves a centre by 0.1 eV, or by 0.3 for an early metal's d and 0.7 for a metal's p."}, "notes": ["Our DFT code projects the states on free atoms' orbitals, made orthogonal by Löwdin's method, and our own script averages over energy, so counts and shares are approximate.", "A shell's centre is the mean energy of the middle 80% of its filled states, over all its element's atoms, and its marks are the means around their 10% and 90% points. Its count includes its share of the bonds, so a formally empty shell has one too.", "Energies are from the Fermi level, and states are counted down to −12 eV, or −17 for La 5d, Ge 4s and Ge 4p. A shell may have gaps between its marks, so its centre is a mean and needn't be a level. Weight in a distant band can pull a mark far out, and the centre too.", "Densities of states are of both spins, and are converged to about 5%, except beside narrow peaks and in dips. Those at the Fermi level are averaged over about 0.1 eV, so beside a steep edge they take in its tail.", "The rest of the states lies in shells that aren't named, such as most elements' outer s, or in no orbital, as between the atoms. Most metals' empty p shells aren't projected on, so their neighbours' counts and shares take in part of that weight.", "The d shell of La is wide enough to take in part of the neighbours' states, so its weight in the filled states and at the Fermi level can be too high.", "The f shell of La is empty in the free atom, so its count is mixed in from other states, and its weight in the filled states and at the Fermi level depends much on the projection."], "structure": {"cell": {"a": 4.185, "c": 9.889}, "sites": [["La", "2a", 0, 0, 0], ["Ni", "4d", 0, 0.5, 0.25], ["Ge", "4e", 0, 0, 0.3635]], "relaxed_in": "r²SCAN", "starting_structure": "a calculated one from the Materials Project"}, "values": {"filled_shells": {"La 5d": {"electrons_per_atom": 2.2, "centre_eV": -2.69, "lower_mark_eV": -8.4, "upper_mark_eV": -0.2}, "La 4f": {"electrons_per_atom": 0.2, "centre_eV": -1.99, "lower_mark_eV": -5.4, "upper_mark_eV": -0.2}, "Ni 3d": {"electrons_per_atom": 8.9, "centre_eV": -1.91, "lower_mark_eV": -3.2, "upper_mark_eV": -0.6}, "Ge 4s": {"electrons_per_atom": 1.4, "centre_eV": -8.98, "lower_mark_eV": -10.3, "upper_mark_eV": -5.1}, "Ge 4p": {"electrons_per_atom": 3.0, "centre_eV": -3.17, "lower_mark_eV": -6.2, "upper_mark_eV": -0.7}}, "states_at_the_fermi_level_per_eV_per_atom": 0.79, "mean_states_per_eV_per_atom_in_ranges_from_the_fermi_level": {"−1.5 to 0 eV": 0.93, "−0.3 to 0 eV": 0.99, "0 to 0.3 eV": 0.57, "0 to 1.5 eV": 0.36}, "shares_at_the_fermi_level_percent": {"Ni 3d": 48, "Ge 4p": 22, "La 5d": 22, "Ge 4s": 2, "La 4f": 2, "the rest": 4}, "states_at_the_fermi_level_per_eV_per_atom_of_its_element": {"La 5d": 0.87, "La 4f": 0.073, "Ni 3d": 0.95, "Ge 4s": 0.042, "Ge 4p": 0.44}}, "ground_state": {"method": "r²SCAN", "program": "our DFT code", "energy_above_hull_meV_per_atom": 0, "magnetic_order": "none"}, "notes_on_the_results": {"notes": ["Within 1.5 eV of the Fermi level the density of states, per eV and atom and averaged over about 0.1 eV, is highest (2.72) at the lower end of that range. Within 1.5 eV of the Fermi level it is lowest (0.17) at +1.40 eV."]}, "run_times": {"this_property": ["Our DFT code, r²SCAN single point with density of states (5 atoms, 9×9×9 k-mesh, 17×17×17 k-mesh for the density of states): 21 s on 4 vCPUs (AMD EPYC)."]}}